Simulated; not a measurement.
{"formula": "Cu4CrSe4", "space_group": "I-42m", "property": "relaxed structure and formation energy", "method": {"name": "r²SCAN", "program": "dft", "known_error": "On magnetic metals in our tests, it missed measured formation enthalpies by 0.08 eV per atom and volumes by 2% on average. Its competing phases and elements may have used any of our builds. Put on one zero, their energies agreed within 0.13 meV per atom in nine of ten, but about one magnetic run in fifty ended in another state."}, "notes": ["A learned potential took the relaxation's first steps, and DFT finished it. No distortion of lower symmetry was looked for, except any that an order of spins or orbitals brings, so the crystal may be unstable against one.", "The hull is built from a list of measured and predicted phases of these elements, in the same method. Most of those were relaxed by a learned potential and then loosely by DFT, which in a few left the potential's cell as it was.", "In our tests the cohesive energies of 22 transition metals missed by 0.4 eV per atom on average, and a compound carries its elements' errors in proportion.", "The states at the Fermi level are averaged over about 0.1 eV.", "A label such as Cu1 counts that element's sites, in the structure's order.", "The formation energy is relative to fcc Cu, antiferromagnetic bcc Cr and trigonal Se.", "Our list of phases has no other structure of this formula, so none was compared.", "r²SCAN can give a metal moments that are too large, or that the real one lacks, and can choose the wrong order."], "structure": {"cell": {"a": 5.578, "c": 11.234}, "sites": [["Cu", "4c", 0, 0.5, 0], ["Cu", "4e", 0, 0, 0.2461], ["Cr", "2a", 0, 0, 0], ["Se", "8i", 0.2502, 0.2502, 0.1252]], "relaxed_in": "r²SCAN", "before_relaxation": {"source": "a calculated one from the Alexandria database", "space_group": "I-42m", "cell": {"a": 5.608, "c": 11.34}, "sites": [["Cu", "4c", 0, 0.5, 0], ["Cu", "4e", 0, 0, 0.2445], ["Cr", "2a", 0, 0, 0], ["Se", "8i", 0.2496, 0.2496, 0.1244]]}}, "values": {"formation_energy_eV_per_atom": -0.293, "energy_above_hull_meV_per_atom": 89, "cohesive_energy_eV_per_atom": 3.53, "band_gap_eV": 0.0, "states_at_fermi_level_per_eV_per_atom": 0.32, "unenhanced_sommerfeld_coefficient_mJ_per_K2_per_mol_of_atoms": 0.75, "density_g_per_cm3": 5.91, "volume_Å3_per_atom": 19.42, "magnetic_order": "ferromagnetic", "kind_of_order_is_decided_in_this_method": true, "net_moment_μB_per_formula_unit": 2.0, "dimensions_of_bonding": 3, "is_polar": false, "nearest_neighbours_Å": {"Cu–Se": 2.4, "Cr–Se": 2.42}, "neighbours": {"Cu1": "4 Se at 2.42 Å and 2 Cr at 2.79 Å [CuSe₄ tetrahedron]", "Cu2": "4 Se (2 at 2.40 and 2 at 2.44 Å) and 1 Cr at 2.76 Å [CuSe₄ tetrahedron]", "Cr": "4 Se at 2.42 Å and 6 Cu (2 at 2.76 and 4 at 2.79 Å) [CrSe₄ tetrahedron]", "Se": "4 Cu (1 at 2.40, 2 at 2.42 and 1 at 2.44 Å) and 1 Cr at 2.42 Å"}, "shortest_distances_of_other_pairs_Å": {"Cu–Cu": 3.93}, "lowest_mixture_of_other_formulas": [{"formula": "Cu3Se2", "space_group": "P-42_1m", "share_of_atoms": 0.556, "formation_energy_eV_per_atom": -0.191, "structure_is_from": "the Materials Project"}, {"formula": "CuCr2Se4", "space_group": "Fd-3m", "share_of_atoms": 0.389, "formation_energy_eV_per_atom": -0.709, "structure_is_from": "the Materials Project"}, {"formula": "Cu", "share_of_atoms": 0.056}], "energy_above_that_mixture_meV_per_atom": 89}, "notes_on_the_results": {"notes": ["Through its 4 Se, Cu1 shares edges with 2 Cr, and corners with 12 Cu (Cu–Se–Cu 109 to 110°). Through its 4 Se, Cu2 shares an edge with 1 Cr, and corners with 12 Cu (Cu–Se–Cu 109 to 110°) and 2 Cr. Through its 4 Se, Cr shares edges with 6 Cu, and corners with 4 Cu."]}, "run_times": {"relaxation_and_ground_state": ["The learned potential PET-OMat, first guess at the structure, which DFT may not use (9 atoms): 10 s on 4 vCPUs (AMD EPYC).", "r²SCAN single point, 9 runs: from 10 s (9 atoms, 200 k-points, light settings) to 42 s (9 atoms, 8×8×8 k-mesh, spin-polarised, light settings) on 4 vCPUs (AMD EPYC), summing to 3.2 min.", "r²SCAN single point, 6 runs (spin-polarised): from 17 s (9 atoms, 600 k-points) to 2.6 min (36 atoms, 150 k-points) on 16 vCPUs (AMD EPYC), summing to 7.1 min.", "r²SCAN relaxation, 3 runs (spin-polarised): from 18 s (9 atoms, 245 k-points, 5 steps) to 1.9 min (36 atoms, 60 k-points, 4 steps) on 16 vCPUs (AMD EPYC), summing to 3.4 min.", "r²SCAN single point with band energies, 2 runs (9 atoms, 600 k-points, spin-polarised): 19 s (bands at 16 k-points) and 28 s (bands at 114 k-points) on 16 vCPUs (AMD EPYC).", "Together these used 3.2 vCPU-hours."]}}